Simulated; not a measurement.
{"formula": "Ag2ZnP2O7", "space_group": "P4_2/mnm", "property": "surface energy and band edges", "of": {"face": "(1 0 0)", "termination": "AgO2, with AgP2O2 at 1.31 Å beneath it as cut"}, "method": {"name": "r²SCAN on a slab, with HSE06 for the band edges that are marked so", "program": "dft", "known_error": "In our tests on ten faces, ionisation energies were on average 0.4 eV off in HSE06 and 0.8 in r²SCAN, and up to 1.1 and 1.7 too low (MgO), and seven faces' affinities 0.3 and 0.4 eV off on average, and up to 0.9 and 1.2; the surface energy is untested."}, "notes": ["The band edges are the crystal's own, and leave out the face's states in the gap.", "The cut isn't flat, but goes round some atoms.", "The cut breaks 24.8 Ag–O (2.71 to 2.79 Å) and 5.0 Zn–O (1.94 Å) bonds per nm², for the two new faces together.", "The slab is bare and stoichiometric. A learned potential (PET-OMat) chose its cut and starting positions, from which r²SCAN relaxed it, with its middle held. A reconstruction may have been missed.", "The remaining notes are on the crystal's structure and ground state.", "r²SCAN puts Cu's and Ag's filled d levels too high, so such a compound's gap is typically 0.8 to 1.5 eV too narrow, and can close."], "caution": "Some of these results are doubtful; see the notes after them.", "structure": {"cell": {"a": 7.774, "c": 10.394}, "sites": [["Ag", "4f", 0.1375, 0.1375, 0], ["Ag", "4g", 0.3, 0.7, 0], ["Zn", "4d", 0, 0.5, 0.25], ["P", "8j", 0.362, 0.362, 0.2087], ["O", "4e", 0, 0, 0.3464], ["O", "8j", 0.3653, 0.3653, 0.3537], ["O", "16k", 0.0803, 0.6927, 0.3524]], "relaxed_in": "r²SCAN", "starting_structure": "a measured one from the Crystallography Open Database", "slab": {"atoms": 144, "thickness_A": 23.3, "surface_cell": {"a": 7.77, "b": 10.39, "gamma": 90.0}}}, "values": {"surface_energy_J_per_m2": 0.85, "ionisation_energy_eV": 7.1, "electron_affinity_eV": 4.48, "ionisation_energy_hse06_eV": 8.08, "electron_affinity_hse06_eV": 4.04, "gap_at_face_eV": 1.98, "filled_surface_states_above_valence_top_eV": 0.64, "tensile_surface_stress_averaged_over_directions_N_per_m": -0.5, "outer_atoms_move_out_from_slab_middle_A": {"Ag": 0.28, "O": -0.03}}, "ground_state": {"method": "r²SCAN", "program": "dft", "energy_above_hull_meV_per_atom": 19, "magnetic_order": "none"}, "notes_on_the_results": {"notes": ["Relaxing moves O atoms by up to 1.5 Å, so the values are of a face that has rearranged, and may no longer end as it was cut.", "The surface energy isn't converged with thickness: a thinner slab gives 0.94 J/m².", "Relaxed in a learned potential, the crystal itself gains a little by distorting, which may have lowered this surface energy by up to 0.05 J/m².", "The surface stress isn't converged with thickness: a thinner slab gives -0.9 N/m.", "Another cut of this face, which the learned potential puts about as low or lower, wasn't calculated to the end or failed a check."]}, "run_times": {"this_property": ["The learned potential PET-OMat, first guess at the structure, which DFT may not use (48 atoms): 16 s on 4 vCPUs (AMD EPYC).", "The learned potential PET-OMat, screening and relaxations of candidate slabs, 4 runs: from 5.9 min (at most 128 atoms, 1 face) to 20 min (at most 200 atoms, 8 faces) on 16 vCPUs, summing to 47 min.", "r²SCAN relaxation in a fixed cell, 8 runs (cell with vacuum): from 20 s (48 atoms, 9 k-points, 5 steps) to 7.6 min (144 atoms, 6 k-points, 13 steps) on 16 vCPUs, summing to 18 min.", "r²SCAN single point, 10 runs (cell with vacuum): from 11 s (48 atoms, 4 k-points) to 61 s (144 atoms, 6 k-points) on 16 vCPUs, summing to 5.4 min.", "r²SCAN single point, 3 runs (48 atoms): from 14 s (3×3×3 k-mesh) to 24 s (24 k-points) on 4 vCPUs (Intel Xeon), summing to 60 s.", "r²SCAN single point with band energies, 4 runs (cell with vacuum): from 97 s (96 atoms, 9 k-points, bands at 20 k-points) to 3.7 min (144 atoms, 6 k-points, bands at 14 k-points) on 16 vCPUs, summing to 12 min.", "r²SCAN single point with band energies, 2 runs (48 atoms, bands at 1 k-point): 23 s (18 k-points) and 24 s (3×3×3 k-mesh) on 4 vCPUs (AMD EPYC).", "HSE06 single point with band energies (48 atoms, 3×3×3 k-mesh, bands at 3 k-points): 97 s on 32 vCPUs (Intel Xeon).", "HSE06 single point, 2 runs (4 k-points, cell with vacuum): 57 s (48 atoms) and 2.3 min (96 atoms) on 16 vCPUs (AMD EPYC).", "Together these used 24 vCPU-hours.", "These runs were for 4 cuts of its faces together."]}}